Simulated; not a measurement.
{"formula": "LaTa7O19", "space_group": "P-6c2", "property": "spin–orbit splittings at the band edges", "method": {"name": "r²SCAN with spin–orbit coupling", "program": "dft", "known_error": "In our tests on 11 semiconductors with no atom heavier than tellurium, r²SCAN's split-off energies were typically 5% under the measured ones (in Carrier and Wei, arXiv:cond-mat/0403409), while its gaps are usually too narrow, and its spin splittings have had only one test against measurement (Sakano et al., arXiv:1205.3005)."}, "notes": ["The bands, and so the gap, were made self-consistent with spin–orbit coupling, with no atom moved.", "The remaining notes are on the crystal's structure and ground state.", "In a wide-gap oxide of Ti, V, Nb, Ta, Mo or W, the gap in r²SCAN is typically 0 to 15% below the measured edge of absorption, by our tests.", "With spin–orbit coupling a gap in r²SCAN is usually too narrow, so it needn't be nearer the real one than the gap without."], "caution": "The crystal's structure or ground state is in some doubt; see the notes after the results.", "values": {"r²SCAN_gap_without_the_coupling_eV": 3.68, "r²SCAN_gap_with_the_coupling_eV": 3.57, "valence_top_at": "Γ", "conduction_bottom_at": "K", "valence_spin_splitting_meV": 0, "valence_spin_splitting_coefficient_α_eV_Å": "under 0.05", "conduction_spin_splitting_meV": 160}, "structure": {"cell": {"a": 6.243, "c": 20.029}, "sites": [["La", "2a", 0, 0, 0], ["Ta", "2c", "1/3", "2/3", 0], ["Ta", "12l", 0.0265, 0.3351, 0.1563], ["O", "4g", 0, 0, 0.1327], ["O", "4h", "1/3", "2/3", 0.1681], ["O", "6k", 0.0425, 0.2905, 0.25], ["O", "12l", 0.0977, 0.3888, 0.0575], ["O", "12l", 0.4206, 0.0877, 0.6538]], "relaxed_in": "r²SCAN", "starting_structure": "a calculated one from the Materials Project"}, "ground_state": {"method": "r²SCAN", "program": "dft", "energy_above_hull_meV_per_atom": 0, "magnetic_order": "none"}, "notes_on_the_results": {"notes": ["Without the coupling, neither edge is a threefold level that lies clear of the other bands, so no split-off energy is given.", "Spins at the valence edge: the band's two branches lie within 1 meV of each other. Near Γ they have no splitting that is linear in k, or one with a coefficient under 0.05 eV Å.", "Spins at the conduction edge: the band's two branches lie 155 meV apart, with their spins along [0 0 1]. The edge is a valley away from the k-points at which time reversal makes them meet, so it has no linear coefficient. Of such points the band comes nearest to the edge at M, 70 meV higher, near which its branches part by 2αk, with α of 0.25 eV Å along [0 1 0], 0.17 along [0 0 1], and next to nothing at right angles to both.", "The remaining notes are on the crystal's structure and ground state.", "The ground state's band edges weren't searched for again with spin–orbit coupling, so its gap with that may be too wide."]}, "run_times": {"this_property": ["r²SCAN+SOC single point with band energies (54 atoms, 32 k-points, with a search for the band edges over many further k-points): 3.2 min on 16 vCPUs (AMD EPYC)."]}}